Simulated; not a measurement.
{"material": "amorphous SiO₂/largely crystalline HfO₂ with an oxide layer of 50% Gd and 50% Tm", "family": "dipole layers between amorphous silica and largely crystalline hafnia", "design": {"dopant": "Tm", "codopant": "Gd", "share": 50}, "added_cations_1e14_per_cm2": {"Gd": 3.63, "Tm": 3.63}, "method": "Learned potentials made this structure. NEP89 quenched the two films, and PET-MAD relaxed them, and then, with every mass set to 25 u, melted the middle of the stack at 5000 K, held it at 3200 K for 4.5 ps, cooled it to 1400 K in 9 ps and then to 100 K, and relaxed it. r²SCAN in VASP at 420 eV (PAW, Γ point, dipole correction) then relaxed it for up to 12 steps, towards 0.12 eV/Å. Atoms tagged 0 stayed where the potentials put them, and those tagged 2 moved as one body. A threshold shift is the vacuum step of a blank, which is the same stack with a layer of HfO₂, less this stack's. The learned potential is poor for open 4f shells, so it melted Y in place of Gd, and only the DFT relaxation tells the two apart. There Gd is trivalent, with its 4f electrons held in the core, so their levels are left out of the gap. The learned potential is poor for open 4f shells, so it melted Lu in place of Tm, and only the DFT relaxation tells the two apart. There Tm is trivalent, with its 4f electrons held in the core, so their levels are left out of the gap. Our DFT code has no PAW file of Eu, Gd or Yb with 4f in the core, so VASP calculated these cells. The undoped ones are our DFT code's.", "check_against_measurements": "This method missed its check: for six elements, differences between mean shifts were 0.32 V off, where 0.25 was allowed and predicting no change gives 0.44. That supports a large change's direction, and not its size. The other quantities are unchecked. Measured with Gd alone, in other stacks: about −0.35 V from a cap of unknown dose, though +0.11 V without the gate's silicon overlayer (Caraveo-Frescas et al., Applied Physics Letters, 2012). No measured shift was compared for Tm.", "limits": "There is no silicon channel, gate metal or fixed charge, and the layer was put at the interface by hand. The potentials have no explicit long-range electrostatics. PET-MAD's energies favour large dipoles more than r²SCAN's do, so it probably exaggerates differences between layers. The slab's free faces can set its gap. The melt's height is fixed by an assumed volume for each oxide, which the added thickness mostly repeats.", "note": "This is one small glass. Its step scatters from glass to glass by 0.6 to 1.2 V, depending on the layer, so only the mean of many is a prediction. A state's shares are of its weight inside VASP's PAW spheres, and another division would give other shares.", "caution": "Some of these results are doubtful; see the notes after them.", "zero_of_the_shifts": "The blank only adds HfO₂ to HfO₂, which should shift nothing, yet its vacuum step lies 0.26 ± 0.05 V from that of the stack with no layer, for an unknown cause. So the zero of these shifts is unsure by about that much, and those from the blank were mostly more negative than the measured ones.", "threshold_shift_of_all_cells_V": {"mean": -0.281, "standard_error": 0.082, "cells": 128, "mean_from_the_stack_with_no_layer": -0.016}, "r2SCAN": {"vacuum_step_hafnia_less_silica_eV": -2.943, "slab_gap_eV": 3.156, "highest_filled_state_shares": {"Si": 0.0, "O": 0.92, "Hf": 0.0, "Gd": 0.04, "Tm": 0.03}, "lowest_empty_state_shares": {"Si": 0.0, "O": 0.14, "Hf": 0.86, "Gd": 0.0, "Tm": 0.0}, "threshold_shift_V": 0.541, "largest_force_left_eV_per_angstrom": 0.17, "dopants": {"Gd": {"effective_coordination_number": 5.17, "oxygen_bond_angstrom": 2.275, "share_of_its_oxygens_on_Si": 0.45, "share_of_its_oxygens_on_Hf": 0.5}, "Tm": {"effective_coordination_number": 4.89, "oxygen_bond_angstrom": 2.184, "share_of_its_oxygens_on_Si": 0.53, "share_of_its_oxygens_on_Hf": 0.27}}, "Si_O_Si_bridges": 40, "oxygens_on_one_Si": 16, "O_O_bonds": 0}, "structure_from_the_learned_potentials": {"cell_angstrom": [10.5, 10.5, 29.0], "elements": "Si O O O O O Si Si Si O O Si O O O O Si O Si O O Si Si O O O Si O O Si O O Si Si O Si O Si O O Si Si Si O O O O O Si O O O O O O O O O Si O O O Si O Si O Si O O O Si O Hf Hf Hf O O O O O O O O O O O O Hf Hf Hf O O Hf Hf Hf O Hf Hf O Hf Hf O O O O O Hf O O O Hf Hf O Hf O O O Hf O Hf O O O O O O O O Hf O O O O O O Hf Hf Hf O Hf O O O O O Gd Tm Tm O O O O Tm Gd Gd O O O O O O Gd O Tm", "tags": "11100010111010010101100000010100011110001100100101010010101101101001010122221122211221111112112221212121112211112111221221111222221221212221112211111111111111111111", "positions_angstrom": [[0.457, 6.758, 11.943], [8.894, 5.471, 9.77], [3.678, 7.985, 9.714], [1.648, 9.165, 5.51], [3.771, 7.743, 5.132], [7.476, 1.032, 5.773], [4.328, 3.202, 16.698], [8.667, 5.42, 8.186], [5.414, 6.831, 14.378], [2.435, 9.787, 11.146], [7.894, 7.851, 10.937], [5.131, 8.196, 5.919], [0.958, 7.072, 13.483], [7.151, 5.95, 8.066], [3.136, 3.356, 7.075], [5.204, 5.456, 13.473], [9.757, 3.975, 6.164], [4.094, 7.724, 14.433], [4.71, 3.02, 7.047], [6.814, 5.524, 11.403], [2.101, 4.249, 9.287], [0.182, 9.459, 6.126], [2.316, 7.725, 5.828], [6.136, 0.165, 7.795], [9.752, 8.157, 5.789], [8.655, 4.036, 7.352], [6.038, 0.501, 6.236], [1.544, 5.791, 11.266], [9.465, 2.635, 5.359], [2.562, 4.579, 10.851], [4.958, 1.707, 6.109], [1.26, 6.576, 5.409], [10.224, 6.617, 5.974], [3.913, 9.407, 10.504], [5.684, 3.239, 12.018], [5.444, 4.863, 11.953], [0.433, 10.18, 12.663], [5.891, 5.716, 7.077], [1.317, 1.88, 8.377], [0.708, 3.971, 6.881], [5.601, 1.182, 9.033], [8.204, 6.288, 11.023], [0.189, 0.71, 8.536], [9.818, 6.382, 7.545], [6.495, 10.289, 16.385], [0.458, 9.828, 7.702], [9.933, 0.17, 5.41], [6.758, 1.55, 10.088], [9.016, 1.282, 6.126], [8.096, 9.846, 14.113], [6.062, 6.858, 5.903], [0.102, 0.185, 10.061], [9.345, 1.273, 7.747], [4.539, 5.926, 7.969], [4.126, 5.13, 11.008], [2.402, 7.455, 7.438], [0.397, 8.123, 11.058], [9.585, 5.311, 5.236], [0.765, 9.709, 11.196], [2.407, 3.343, 11.832], [4.741, 8.423, 7.49], [4.431, 0.228, 9.684], [0.452, 6.396, 14.908], [5.104, 2.772, 8.592], [6.927, 2.187, 11.609], [5.697, 9.625, 5.413], [1.774, 3.389, 7.946], [9.466, 6.072, 12.109], [5.662, 4.224, 6.478], [4.815, 9.123, 11.801], [3.788, 7.325, 8.245], [9.826, 7.486, 15.549], [4.307, 4.5, 23.428], [7.807, 9.752, 23.446], [6.057, 1.835, 22.331], [7.807, 0.72, 22.054], [4.515, 10.199, 18.622], [7.913, 4.858, 18.133], [6.059, 8.458, 23.815], [4.308, 3.246, 21.843], [7.811, 8.501, 21.861], [1.669, 6.645, 16.032], [8.491, 2.024, 14.72], [6.055, 5.647, 23.861], [6.054, 0.401, 23.867], [5.721, 2.443, 16.33], [5.975, 2.106, 20.015], [0.931, 8.635, 19.815], [4.154, 8.513, 19.724], [6.072, 0.954, 17.922], [5.976, 4.68, 19.831], [4.307, 0.719, 22.046], [9.538, 5.928, 18.587], [0.77, 3.391, 19.661], [4.307, 9.754, 23.443], [0.807, 0.72, 22.047], [0.807, 4.501, 23.434], [4.358, 3.538, 19.747], [4.31, 8.499, 21.86], [7.741, 3.466, 19.66], [7.806, 4.499, 23.432], [9.766, 9.79, 19.697], [2.557, 0.404, 23.864], [2.574, 2.137, 20.24], [0.615, 4.731, 18.042], [0.631, 2.138, 13.961], [2.559, 7.089, 22.34], [9.554, 3.208, 23.807], [9.558, 4.566, 20.054], [2.59, 4.593, 19.551], [2.37, 5.97, 17.984], [9.392, 0.814, 18.416], [9.56, 8.46, 23.817], [7.958, 8.603, 19.736], [6.06, 7.711, 20.027], [3.999, 7.217, 18.165], [7.808, 5.975, 22.048], [9.556, 1.838, 22.335], [6.654, 7.717, 13.772], [9.559, 7.091, 22.342], [2.559, 5.648, 23.861], [8.054, 7.506, 18.039], [7.451, 10.297, 18.912], [9.669, 10.092, 16.708], [2.564, 9.874, 20.281], [2.558, 3.208, 23.799], [0.803, 3.247, 21.849], [9.558, 0.403, 23.868], [2.557, 1.837, 22.33], [7.807, 3.248, 21.846], [1.591, 9.66, 18.058], [9.557, 5.648, 23.861], [0.809, 5.972, 22.047], [9.494, 2.069, 20.152], [0.808, 8.498, 21.86], [0.706, 8.726, 16.51], [0.807, 9.754, 23.442], [6.058, 7.09, 22.34], [6.056, 3.206, 23.8], [2.637, 0.725, 18.783], [2.508, 7.279, 20.195], [4.376, 4.587, 17.614], [4.309, 5.973, 22.043], [2.557, 8.46, 23.814], [1.478, 9.736, 15.111], [2.726, 2.416, 13.724], [6.61, 1.099, 14.641], [6.954, 9.165, 12.269], [3.215, 3.359, 15.616], [0.808, 1.763, 18.345], [4.005, 2.182, 18.046], [0.721, 7.297, 18.25], [9.538, 3.411, 13.572], [7.692, 8.423, 15.676], [6.064, 6.14, 18.013], [9.574, 7.283, 20.217], [8.321, 2.898, 11.898], [6.665, 0.857, 12.506], [7.871, 2.121, 18.089], [10.34, 4.965, 14.757], [6.076, 6.605, 15.888], [3.1, 9.374, 13.559], [4.039, 0.709, 14.022], [10.016, 0.402, 14.428]]}, "structure_after_r2SCAN": {"cell_angstrom": [10.5, 10.5, 29.0], "elements": "Si O O O O O Si Si Si O O Si O O O O Si O Si O O Si Si O O O Si O O Si O O Si Si O Si O Si O O Si Si Si O O O O O Si O O O O O O O O O Si O O O Si O Si O Si O O O Si O Hf Hf Hf O O O O O O O O O O O O Hf Hf Hf O O Hf Hf Hf O Hf Hf O Hf Hf O O O O O Hf O O O Hf Hf O Hf O O O Hf O Hf O O O O O O O O Hf O O O O O O Hf Hf Hf O Hf O O O O O Gd Tm Tm O O O O Tm Gd Gd O O O O O O Gd O Tm", "tags": "11100010111010010101100000010100011110001100100101010010101101101001010122221122211221111112112221212121112211112111221221111222221221212221112211111111111111111111", "positions_angstrom": [[0.427, 6.679, 11.946], [8.896, 5.422, 9.771], [3.655, 7.983, 9.713], [1.648, 9.165, 5.51], [3.771, 7.743, 5.132], [7.476, 1.032, 5.773], [4.037, 3.072, 16.668], [8.667, 5.42, 8.186], [5.272, 6.687, 14.309], [2.371, 9.762, 11.137], [7.878, 7.774, 10.924], [5.131, 8.196, 5.919], [0.883, 7.007, 13.504], [7.151, 5.95, 8.066], [3.136, 3.356, 7.075], [5.135, 5.3, 13.432], [9.757, 3.975, 6.164], [3.933, 7.55, 14.374], [4.71, 3.02, 7.047], [6.793, 5.446, 11.396], [2.079, 4.251, 9.283], [0.182, 9.459, 6.126], [2.316, 7.725, 5.828], [6.136, 0.165, 7.795], [9.752, 8.157, 5.789], [8.655, 4.036, 7.352], [6.038, 0.501, 6.236], [1.536, 5.71, 11.324], [9.465, 2.635, 5.359], [2.542, 4.517, 10.834], [4.958, 1.707, 6.109], [1.26, 6.576, 5.409], [10.224, 6.617, 5.974], [3.861, 9.404, 10.497], [5.676, 3.149, 11.958], [5.414, 4.762, 11.9], [0.342, 10.08, 12.651], [5.891, 5.716, 7.077], [1.317, 1.88, 8.377], [0.708, 3.971, 6.881], [5.575, 1.166, 9.014], [8.182, 6.209, 11.013], [0.189, 0.71, 8.536], [9.818, 6.382, 7.545], [6.243, 10.178, 16.359], [0.458, 9.828, 7.702], [9.933, 0.17, 5.41], [6.763, 1.485, 10.042], [9.016, 1.282, 6.126], [7.902, 9.757, 14.101], [6.062, 6.858, 5.903], [0.073, 0.15, 10.056], [9.345, 1.273, 7.747], [4.539, 5.926, 7.969], [4.108, 5.06, 10.963], [2.402, 7.455, 7.438], [0.39, 8.04, 11.048], [9.585, 5.311, 5.236], [0.704, 9.644, 11.172], [2.404, 3.249, 11.778], [4.741, 8.423, 7.49], [4.393, 0.223, 9.684], [0.326, 6.325, 14.906], [5.104, 2.772, 8.592], [6.91, 2.098, 11.554], [5.697, 9.625, 5.413], [1.774, 3.389, 7.946], [9.432, 5.996, 12.117], [5.662, 4.224, 6.478], [4.736, 9.095, 11.809], [3.788, 7.325, 8.245], [9.652, 7.39, 15.498], [3.985, 4.352, 23.361], [7.485, 9.605, 23.379], [5.735, 1.688, 22.264], [7.485, 0.573, 21.987], [4.219, 10.076, 18.606], [7.637, 4.702, 18.101], [5.737, 8.311, 23.748], [3.986, 3.1, 21.776], [7.489, 8.354, 21.794], [1.49, 6.589, 16.083], [8.27, 1.928, 14.687], [5.733, 5.5, 23.794], [5.732, 0.254, 23.8], [5.444, 2.321, 16.335], [5.657, 1.951, 19.974], [0.621, 8.509, 19.771], [3.856, 8.393, 19.667], [5.777, 0.812, 17.872], [5.683, 4.506, 19.792], [3.985, 0.572, 21.979], [9.243, 5.782, 18.554], [0.475, 3.248, 19.608], [3.985, 9.607, 23.376], [0.485, 0.574, 21.98], [0.485, 4.354, 23.367], [4.056, 3.388, 19.693], [3.987, 8.352, 21.793], [7.442, 3.317, 19.608], [7.484, 4.352, 23.365], [9.454, 9.632, 19.643], [2.235, 0.257, 23.797], [2.274, 1.987, 20.197], [0.342, 4.615, 18.042], [0.421, 2.061, 13.938], [2.237, 6.942, 22.274], [9.232, 3.06, 23.74], [9.258, 4.406, 20.008], [2.29, 4.442, 19.556], [2.069, 5.889, 18.056], [9.08, 0.665, 18.378], [9.238, 8.313, 23.75], [7.658, 8.466, 19.685], [5.75, 7.58, 19.984], [3.703, 7.112, 18.128], [7.486, 5.828, 21.981], [9.234, 1.691, 22.268], [6.497, 7.602, 13.718], [9.237, 6.944, 22.275], [2.237, 5.501, 23.794], [7.79, 7.36, 18.013], [7.153, 10.157, 18.873], [9.423, 9.959, 16.693], [2.255, 9.727, 20.26], [2.236, 3.061, 23.732], [0.48, 3.1, 21.782], [9.236, 0.256, 23.801], [2.235, 1.69, 22.263], [7.485, 3.101, 21.779], [1.325, 9.512, 18.055], [9.235, 5.501, 23.794], [0.487, 5.825, 21.98], [9.178, 1.914, 20.112], [0.486, 8.351, 21.793], [0.49, 8.63, 16.484], [0.485, 9.607, 23.375], [5.736, 6.943, 22.273], [5.734, 3.059, 23.734], [2.348, 0.583, 18.757], [2.188, 7.124, 20.116], [4.064, 4.439, 17.62], [3.986, 5.826, 21.976], [2.235, 8.313, 23.747], [1.288, 9.666, 15.132], [2.551, 2.255, 13.659], [6.357, 0.997, 14.584], [6.87, 9.077, 12.222], [2.969, 3.266, 15.548], [0.501, 1.606, 18.341], [3.682, 2.04, 17.996], [0.385, 7.175, 18.232], [9.341, 3.364, 13.597], [7.494, 8.31, 15.663], [5.778, 6.012, 17.96], [9.249, 7.128, 20.183], [8.308, 2.8, 11.831], [6.6, 0.782, 12.452], [7.576, 1.975, 18.061], [10.241, 4.884, 14.778], [5.896, 6.453, 15.828], [2.934, 9.236, 13.54], [3.965, 0.564, 14.052], [9.821, 0.307, 14.391]]}, "notes_on_the_results": {"known_limit": "Where our DFT code holds a lanthanide's 4f shell in the core, it uses pslibrary's PAW files with an added f projector. That projector was set by agreement with VASP, so a repeat in VASP isn't wholly independent. "}, "run_times": ["melt and quench of 2 cells with the learned potential PET-MAD, 64 runs (164 atoms): 3,252 to 5,712 s each on 4 vCPUs (AMD EPYC, Intel Xeon).", "r²SCAN relaxation in VASP, 128 runs (164 atoms): 1,380 to 11,804 s each on 16 vCPUs (AMD EPYC, Intel Xeon).", "HSE06 single point in VASP, 4 runs (164 atoms): 1,364 to 2,276 s each on 16 vCPUs (AMD EPYC)."]}